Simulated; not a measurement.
{"formula": "Y2InN", "space_group": "P6_3/mmc", "property": "relaxed structure and formation energy", "method": {"name": "r²SCAN", "program": "dft", "known_error": "On compounds other than oxides and halides in our tests, it missed measured formation enthalpies by 0.06 eV per atom and volumes by 1.6% on average. Its competing phases and elements may have used any of our builds. Put on one zero, their energies agreed within 0.13 meV per atom in nine of ten, but about one magnetic run in fifty ended in another state."}, "notes": ["A learned potential took the relaxation's first steps, and DFT finished it. No distortion of lower symmetry was looked for, except any that an order of spins or orbitals brings, so the crystal may be unstable against one.", "The hull is built from a list of measured and predicted phases of these elements, in the same method. Most of those were relaxed by a learned potential and then loosely by DFT, which in a few left the potential's cell as it was.", "In our tests the cohesive energies of 22 transition metals missed by 0.4 eV per atom on average, and a compound carries its elements' errors in proportion.", "The states at the Fermi level are averaged over about 0.1 eV.", "The formation energy is relative to hcp Y (ferromagnetic in r²SCAN, unlike the real metal; the moments lower that metal by about 40 meV per Y atom), tetragonal In and N₂ molecules.", "Our list of phases has no other structure of this formula, so none was compared."], "structure": {"cell": {"a": 3.535, "c": 15.694}, "sites": [["Y", "4f", "1/3", "2/3", 0.5848], ["In", "2c", "1/3", "2/3", 0.25], ["N", "2a", 0, 0, 0]], "relaxed_in": "r²SCAN", "before_relaxation": {"source": "a calculated one from the Alexandria database", "space_group": "P6_3/mmc", "cell": {"a": 3.541, "c": 15.861}, "sites": [["Y", "4f", "1/3", "2/3", 0.5842], ["In", "2c", "1/3", "2/3", 0.25], ["N", "2a", 0, 0, 0]]}}, "values": {"formation_energy_eV_per_atom": -1.198, "energy_above_hull_meV_per_atom": 100, "cohesive_energy_eV_per_atom": 5.06, "band_gap_eV": 0.0, "states_at_fermi_level_per_eV_per_atom": 0.53, "unenhanced_sommerfeld_coefficient_mJ_per_K2_per_mol_of_atoms": 1.26, "density_g_per_cm3": 6.0, "volume_Å3_per_atom": 21.23, "magnetic_order": "none", "dimensions_of_bonding": 3, "is_polar": false, "nearest_neighbours_Å": {"Y–N": 2.44, "Y–In": 3.3}, "neighbours": {"Y": "3 N at 2.44 Å, 3 In at 3.30 Å and 9 Y (3 at 3.35 and 6 at 3.53 Å)", "In": "6 Y at 3.30 Å and 6 In at 3.53 Å [anticuboctahedron]", "N": "6 Y at 2.44 Å [NY₆ octahedron, angles 87 to 93°]"}, "lowest_mixture_of_other_formulas": [{"formula": "YN", "space_group": "Fm-3m", "share_of_atoms": 0.357, "formation_energy_eV_per_atom": -1.959, "structure_is_from": "the Materials Project"}, {"formula": "Y3InN", "space_group": "Pm-3m", "share_of_atoms": 0.357, "formation_energy_eV_per_atom": -1.178, "structure_is_by_analogy": true}, {"formula": "Y3In5", "space_group": "Pnma", "share_of_atoms": 0.286, "formation_energy_eV_per_atom": -0.621, "structure_is_from": "the Materials Project"}], "energy_above_that_mixture_meV_per_atom": 100}, "notes_on_the_results": {"notes": ["Through its 3 N, Y shares edges with 3 Y, and corners with 9 Y (Y–N–Y 93 to 180°). That count leaves out In.", "No lower state came from starting with parallel or opposed spins."]}, "run_times": {"relaxation_and_ground_state": ["The learned potential PET-MAD, first guess at the structure, which DFT may not use (8 atoms): 11 s on 4 vCPUs (AMD EPYC).", "r²SCAN single point, 9 runs (8 atoms): from 8 s (300 k-points, light settings) to 17 s (784 k-points) on 4 vCPUs (AMD EPYC), summing to 2.0 min.", "r²SCAN single point, 2 runs (16 atoms, 150 k-points, spin-polarised, light settings): 11 to 14 s each on 16 vCPUs (AMD EPYC).", "r²SCAN relaxation (8 atoms, 363 k-points, 5 steps): 16 s on 4 vCPUs (AMD EPYC).", "r²SCAN relaxation (8 atoms, 784 k-points, 3 steps): 8 s on 16 vCPUs (AMD EPYC).", "r²SCAN single point with band energies (8 atoms, 363 k-points, bands at 144 k-points): 8 s on 16 vCPUs (AMD EPYC).", "Together these used 21 vCPU-minutes."]}}